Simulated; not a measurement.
{"formula": "LaMgPt", "space_group": "P2_1/m", "property": "orbital make-up of the electronic states", "method": {"name": "r²SCAN, with Löwdin's projections of the states", "program": "our DFT code", "known_error": "In our tests on 61 crystals, our DFT code and VASP agreed within 0.05 eV on a centre and 1 point on a share nine times in ten, but another choice of orbitals often changes a share by 10 to 60% of itself, and typically moves a centre by 0.1 eV, or by 0.3 for an early metal's d and 0.7 for a metal's p."}, "notes": ["Our DFT code projects the states on free atoms' orbitals, made orthogonal by Löwdin's method, and our own script averages over energy, so counts and shares are approximate.", "A shell's centre is the mean energy of the middle 80% of its filled states, over all its element's atoms, and its marks are the means around their 10% and 90% points. Its count includes its share of the bonds, so a formally empty shell has one too.", "Energies are from the Fermi level, and states are counted down to −12 eV, or −17 for La 5d. A shell may have gaps between its marks, so its centre is a mean and needn't be a level. Weight in a distant band can pull a mark far out, and the centre too.", "Densities of states are of both spins, and are converged to about 5%, except beside narrow peaks and in dips. Those at the Fermi level are averaged over about 0.1 eV, so beside a steep edge they take in its tail.", "The rest of the states lies in shells that aren't named, such as most elements' outer s, or in no orbital, as between the atoms. Most metals' empty p shells aren't projected on, so their neighbours' counts and shares take in part of that weight.", "The d shell of La is wide enough to take in part of the neighbours' states, so its weight in the filled states and at the Fermi level can be too high.", "The f shell of La is empty in the free atom, so its count is mixed in from other states, and its weight in the filled states and at the Fermi level depends much on the projection.", "These states are calculated without spin–orbit coupling, which would split Pt 5d."], "values": {"filled_shells": {"La 5d": {"electrons_per_atom": 2.4, "centre_eV": -2.43, "lower_mark_eV": -4.6, "upper_mark_eV": -0.2}, "La 4f": {"electrons_per_atom": 0.2, "centre_eV": -2.08, "lower_mark_eV": -3.8, "upper_mark_eV": -0.2}, "Pt 5d": {"electrons_per_atom": 9.1, "centre_eV": -3.47, "lower_mark_eV": -4.1, "upper_mark_eV": -2.9}}, "states_at_the_fermi_level_per_eV_per_atom": 0.68, "mean_states_per_eV_per_atom_in_ranges_from_the_fermi_level": {"−1.5 to 0 eV": 0.46, "−0.3 to 0 eV": 0.61, "0 to 0.3 eV": 0.71, "0 to 1.5 eV": 0.76}, "shares_at_the_fermi_level_percent": {"La 5d": 53, "Pt 5d": 7, "La 4f": 6, "the rest": 34}, "states_at_the_fermi_level_per_eV_per_atom_of_its_element": {"La 5d": 1.08, "La 4f": 0.13, "Pt 5d": 0.14}}, "structure": {"cell": {"a": 7.62, "b": 4.229, "c": 13.086, "beta": 90.21}, "sites": [["La", "2e", 0.0396, 0.25, 0.3747], ["La", "2e", 0.1628, 0.25, 0.0826], ["La", "2e", 0.5461, 0.25, 0.2868], ["Mg", "2e", 0.1322, 0.25, 0.8008], ["Mg", "2e", 0.4963, 0.25, 0.9176], ["Mg", "2e", 0.6326, 0.25, 0.5395], ["Pt", "2e", 0.2562, 0.25, 0.5797], ["Pt", "2e", 0.7426, 0.25, 0.085], ["Pt", "2e", 0.7538, 0.25, 0.7519]], "relaxed_in": "r²SCAN", "starting_structure": "a calculated one from the Alexandria database"}, "ground_state": {"method": "r²SCAN", "program": "our DFT code", "energy_above_hull_meV_per_atom": 0, "magnetic_order": "none"}, "notes_on_the_results": {"notes": ["Within 1.5 eV of the Fermi level the density of states, per eV and atom and averaged over about 0.1 eV, is highest (0.90) at the upper end of that range. Within 1.5 eV of the Fermi level it is lowest (0.34) at −0.80 eV."]}, "run_times": {"this_property": ["Our DFT code, r²SCAN single point with density of states (18 atoms, 135 k-points, 720-point k-mesh for the density of states): 2.1 min on 16 vCPUs (Intel Xeon)."]}}